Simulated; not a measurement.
{"film": "Ir", "face": "Ir(100)", "precursor": "IrF6", "co_reactants": ["N2H4"], "about": "A calculated cycle of thermal atomic layer deposition (ALD), in growth on one face of the film itself, so it says nothing of nucleation on another material. Its values are calculated, and use a measurement only where they say so. The precursor and the process may never have been tried, and volatility wasn't calculated. * marks an adsorbed species, (g) a gas and (s) a solid. Formulas show which atoms are joined, and no multiple bonds.", "caveat": "In rev-vdW-DF2's tests of this slab with Cl, CO and an adatom, a finer k-mesh than the energies' moved an energy of adsorption by up to 0.009 eV (0.5%), a wider cell (where the site was the same) by 0.02 eV (0.9%), and more held layers by 0.06 eV (3.3%), where the percentages are of those energies' mean size. This face is as it was cut. A real clean Ir(100) takes on a denser, nearly hexagonal top layer, which many adsorbates undo, and which wasn't calculated.", "series": ["Thermal ALD on Ir(100) with N2H4, in which the metal's precursor changes", "Thermal ALD on Ir(100) from IrF6, in which the co-reactant changes", "Thermal ALD from IrF6 and N2H4, in which the film or its face changes"], "conditions": "IrF6 at 10 Pa for 2 s, then N2H4 at 100 Pa for 10 s, each followed by 5 s in vacuum.", "method": {"slab": "The slab was cut from the crystal at rev-vdW-DF2's lattice (a = 3.859 Å), and is 7.7 Å thick, with its lowest 60% of atoms held. In rev-vdW-DF2 its surface energy is 22% above that of the lowest face that was tried, (111).", "dft": "Plane-wave PAW DFT in our DFT code. Each adsorbed fragment and each step was calculated alone on a slab about 11 to 14 Å wide. Learned potentials proposed poses and paths, and rev-vdW-DF2 gave the structures and the adsorbates' harmonic vibrations. r²SCAN+rVV10, optB88-vdW and RPBE are single points on those. optB88-vdW is close kin to rev-vdW-DF2, so their agreement shows little. RPBE has no dispersion, and can leave a molecule unbound on those structures, which acts as a false barrier to its landing, so its kinetics means little for bulky precursors.", "network": "The steps were listed by rule: the loss of each ligand, the scissions of small fragments, chosen transfers of H and of ligands, and the ways to volatile products. A step outside that list may be faster. A metal complex or silane that any of our cycles doses is taken only in the pose in which it lands, even where a step makes it on the face. Some have a form that is lower by 0.2 to about 2 eV, so such a step can be far too slow.", "rates": "Harmonic transition-state theory, on the adsorbates' own modes less a saddle's lowest, with those under 50 cm⁻¹ raised to that, and ideal gases with their full entropy. There's no tunnelling, and equivalent paths count once. Diffusion and a molecule's landing in its adsorbed state are assumed to have no barrier. An atom joins or leaves a solid, with no barrier, as a bare adatom. On a flat face a lone one usually lies well above the solid, so the last ligand may leave more easily at a real step or island. A metal atom can also do so with one of the face's O, as at a kink, and in a further run with one halogen. Either can give etching, which may or may not be real. Where DFT's layers of a compound film's own elements, or of Al or Zn, gather into islands, atoms also pass straight between those and the solids, which can speed etching as well as growth, though a step's values are a lone adatom's. Other atoms first have to leave theirs.", "simulation": "Our own mean-field rate equations, with 15 sites a nm² and nothing fitted to measurements, ran from the clean face for up to 100 cycles. Residues can go on building up for thousands, so even a growth that isn't marked as still changing may later fall, or stop. By-products never return, one with a metal, Si or B but no C or H leaves no faster than its vapour pressure in that functional allows (where it isn't also a reactant, and the calculated solids and 100 Pa of O2 can make it up; RPBE's is often many powers of ten above the others', and can give false etching), and the face keeps its structure. In a cycle, residues stay on top and block the face, and a solid that their chemical potentials favour is only noted. The precursor was also run by itself, on the steps that all its cycles on this face share, and once more with its metal's carbides, nitrides, oxides and phosphides free to grow and one atomic layer of the film within reach. Any carbon of its own can also become graphite, with no barrier, in a third such run, and in no other. In those three its own O, and its N except on a nitride, are crowded as its other fragments are. No other solid has a surface of its own, so the model can miss the growth of an oxide that ends a real window. The cycles ended sooner only where they repeated exactly, or were very slow to integrate. Any others are marked as still changing if their deposit varied by over 5% plus 0.005 atoms a nm² in the last 30, unless they swing. A swing's mean can depend on the time steps. Bare foreign adatoms that are under 1e-20 a site name no solid, unless the face also holds islands of them, or bare carbon chains.", "crowding": "A fragment's binding weakens as in DFT's layers of it, or of one with the same two or more atoms other than H, and steeply beyond the densest, which a small cell can make too sharp for a large ligand. Any other, and NH3, is raised by the layer's spreading pressure times its van der Waals footprint, and if it's volatile by at most its binding. Any attraction in DFT's layers is left out, unless single atoms gather into islands. A gas with a calculated vapour pressure counts as volatile above 1e-4 Pa, a sharp switch that can itself start or stop the growth. Only this cycle's own layers lend their curves, so another cycle on this face may crowd the same fragment differently. A molecule that may lie on top of the layer takes almost no room, so one that evaporates slowly can pile up past a layer. A metal complex's saddle is raised as its reactants are, and any other by the mean of its two sides. There are no hydrogen bonds between unlike species, so NH3 and H2O are hindered too much. In 5678 of our rev-vdW-DF2 calculations of a fragment or a saddle in a layer of another, made after this rule was chosen, the mean rise was 0.52 eV, and 0.80 eV by this rule, whose mean error was 0.50 eV (77% of the rises' mean size). 40% of those layers were of O, CO, Cl or F, and 75% on pure metals. A full layer can jam, since a step's products need their whole size in it, which can give a false lack of growth. Growth can be very sensitive to those sizes: making one residue 7% smaller cut one cycle's a hundredfold, and giving fragments that differ only in H their own sizes, in place of one, moved some onsets by over 200 K, in several functionals alike. The model also assumes that H crowds only H, that bare metal atoms crowd only each other, that a co-reactant's own O, N, halogen, Si, B, Al or Zn species crowd only each other (but for O beside a halide or oxide precursor), and that all the rest crowd each other. In DFT's layers those groups do crowd each other. The assumption stands in for a real layer's defects and for reactions on top of it, so the groups' amounts can add up to more than a real face holds. One further run has a single group."}, "checks_against_measurements": ["This model missed our pass mark against published processes (70% of each outcome right, and temperatures within 50 K, better than guessing their median and 75% in order). So did an earlier version, whose cases guided its changes. It ran at its own doses, on flat faces, and is fitted to no case, but wasn't built blind to any. Growth counted, self-limited or not, at any temperature that the paper tried, unless one foreign solid stayed favoured. The figures are rev-vdW-DF2's. Its new cases are too few for a pass. Of 6 processes that grew the metal, it grew it in 3, but all of those are just old cases with one more dose. In 6 that grew an oxide or a nitride, it grew no metal, but nothing else either. For 7 precursors, its temperatures of decomposition were a mean 219 K from the published ones (42% of the absolute temperature; +162 K with its sign), or 120 K (23%; +40 K) if their carbon can become graphite, against 85 K for guessing their median. Many of the published ones are only upper bounds, and one is disputed. On the old cases, which are no test of the changes, it grew the metal in 19 of the 24 that did (RPBE in 4, and rev-vdW-DF2 in 2 if every adsorbate crowds every other), and wrongly in 3 of the 11 that didn't. It was off by 78 K (16%; +58 K) in 18 lowest reported temperatures of growth, against 47 K for guessing, and by 267 K (50%; +255 K) in 8 of decomposition, or 126 K (24%; +37 K) with graphite, against 86 K. Temperatures outside 50 to 650 °C count as those ends, and without graphite 9 of the 15 precursors didn't decompose below 650 °C. Most of the processes that grew the metal burn the ligands of Ru, Rh or Ir, and none confirms the model's growth from a chloride, or of a silicide or an aluminide.", "The model also missed our pass mark on published processes for Co, Cu, Ni, Pt, W and four nitrides, with no silicide or aluminide among them. They were listed beforehand, but the model was then changed after runs on closely related cycles, and a few weren't calculated. In rev-vdW-DF2 it grew the metal in 13 of 15 that did (7 if every adsorbate crowds every other, and 4 in RPBE), though two of those were only a Cu precursor's own decomposition. The count stayed at 13 until more of nitrogen's steps were added, which made it 14, but that came after these results had been seen, so the gain is no test. It grew the metal in just 2 of 12 more that had been set aside as poorer tests. It grew a conducting nitride in 2 of 10 that did, and only from 450 °C. Of 28 that gave an oxide, another nitride or nothing, it wrongly grew the conductor in 11 (4 with that crowding), and nothing in 14. With O₂ or O₃ as the only co-reactant, all 12 processes of Co, Cu, Ni and W really gave oxides, but it gave the metal in 7. It was off by a mean 122 K (23% of the absolute temperature; +89 K with its sign) in 11 lowest reported temperatures of growth, most of all on the nitrides, against 79 K for guessing their median. In 11 temperatures of decomposition, many only bounds and none on Cu or Ni, it was off by 264 K (51%; +264 K), or 135 K (26%; +84 K) with graphite, against 66 K. Those figures count as 650 °C the 2 that didn't grow below that, and the 7 that didn't decompose (1 with graphite).", "Against the tabulated enthalpies of 26 whole reactions of 12 precursors (halides, carbonyls and RuO₄), for each molecule of precursor, the mean absolute error was 1.57 eV (47% of the mean size) in rev-vdW-DF2, 1.59 (47%) in r²SCAN+rVV10, 1.94 (57%) in optB88-vdW and 1.76 (52%) in RPBE. Every one was too far uphill in every method, so the methods' spread doesn't show this error. VASP repeated three of them in all but RPBE, and was a further 0.05 to 0.36 eV uphill (2% to 13% of the error). In rev-vdW-DF2, 93 differences between them of over 0.3 eV (5.1 on average) were 15% off, and 95% had the right sign. So rev-vdW-DF2 missed our pass mark (0.5 eV and 15%). For 3 that burn two precursors' ligands, the mean absolute error was 5.53 eV (8.9% of the mean size) in rev-vdW-DF2, 4.46 (7.1%) in r²SCAN+rVV10, 5.67 (9.1%) in optB88-vdW and 4.88 (7.8%) in RPBE. So rev-vdW-DF2 missed our pass mark (the same).", "Against 15 barriers of small molecules on Ru, Rh, Ir and NiAl, derived from measurements (three are those of functionals that match molecular beams, one of them RPBE), the mean absolute error was 0.41 eV (46% of the mean size) in rev-vdW-DF2, 0.50 (55%) in r²SCAN+rVV10, 0.35 (39%) in optB88-vdW and 0.16 (18%) in RPBE. On average rev-vdW-DF2 put the 7 from the gas 0.56 eV (77%) too low, the 5 splittings on the surface 0.29 eV (31%) too low and the 3 recombinations 0.28 eV (22%) too high. In rev-vdW-DF2, 29 differences between them of over 0.2 eV (0.87 on average) were 58% off, and 86% had the right sign. So rev-vdW-DF2 missed our pass mark (0.2 eV and 25%, with differences under 50% off and 85% right in sign). RPBE met it. Trends between faces are barely tested. No measured case had a halogen, a precursor or a large ligand, or was on Mo or a silicide.", "Against 9 binding energies of H, O and small molecules on Ru, Rh and Ir, derived from measurements, the mean absolute error was 0.33 eV (29% of the mean size) in rev-vdW-DF2, 0.49 (43%) in r²SCAN+rVV10, 0.33 (29%) in optB88-vdW and 0.29 (25%) in RPBE. In rev-vdW-DF2, all of them were too strong. RPBE's error is mostly that of NH₃ and two alkanes, which it binds too weakly or not at all. In rev-vdW-DF2, 7 differences between them of over 0.2 eV (0.61 on average) were 25% off, and 100% had the right sign. So rev-vdW-DF2 missed our pass mark (0.2 eV and 25%, with differences under 50% off and 85% right in sign). Trends between faces are barely tested. No measured case had a halogen, a precursor or a large ligand, or was on Mo or a compound."], "this_network": {"fragments": 22, "steps": {"with a saddle": 29, "dropped, since a fragment of theirs falls apart by itself": 2, "left out for want of a value": 1}, "layers": 6, "left_out": ["IrF6* + H* → IrF5* + HF*"]}, "how_steps_are_given": "Each functional's list is the reaction energy and the barrier (electronic, in eV), and log10 of the rate constant per second at 200, 300 and 400 °C. All are for the bare face, and count from reactants that lie apart, so crowding changes them. A rate is the constant times each reactant's coverage, and a landing's is for one site at its dose's pressure. The bonds and the prefactor are rev-vdW-DF2's, and the prefactor goes with the electronic barrier at 300 °C. The lists of fastest steps rank only scissions, chosen transfers and desorption, and not additions or most other reverse steps, which may be faster.", "cycle": {"simulation": "rev-vdW-DF2's at 400 °C", "outcome": "etching", "route": "A closed route for one unit of film, which doesn't run at any useful rate. It's pieced together from the commonest steps in any of that simulation's cycles, with a preference for taking up a co-reactant and for ordinary by-products.", "net": {"reaction": "IrF6(g) + 3/2 N2H4(g) → Ir(s) + 3/2 N2(g) + 6 HF(g)", "electronic energy, and free energy at 200, 300 and 400 °C with each gas at 1 bar, in eV": {"rev-vdW-DF2": [-6.31, -10.02, -10.71, -11.42], "r²SCAN+rVV10": [-5.99, -9.7, -10.4, -11.1], "optB88-vdW": [-6.1, -9.81, -10.5, -11.21], "RPBE": [-6.57, -10.28, -10.97, -11.68]}, "agreement": "The functionals agree on the sign at 300 °C, where they differ by up to 0.57 eV, or 5% of its mean size.", "by_other_methods": {"about": "Enthalpy at 298 K, partly from measurement. The gases and the solid's free atoms are in each method, in Gaussians, with rev-vdW-DF2's vibrations. The atoms condense by their elements' measured enthalpies of sublimation (CRC Handbook, 2000), and a compound forms from its elements in rev-vdW-DF2. It has no spin–orbit coupling, whose lowering of a heavy atom would put deposition further downhill. No rate or simulation uses it. Against the tabulated enthalpies of 12 reductions of gaseous halides and oxides by H₂, the mean absolute error was 0.46 eV (20% of the mean size) in ωB97M-V, 0.55 (23%) in ωB97M(2) and 0.35 (15%) in CCSD(T). So ωB97M-V missed our pass mark (0.5 eV and 15%). On the 26 reactions by which the slabs' methods were checked, the mean absolute error was 0.72 eV (21% of the mean size) in ωB97M-V, 0.85 (25%) in ωB97M(2) and 0.32 (9.4%) in CCSD(T). On the 3 that burn ligands, the mean absolute error was 1.68 eV (2.7% of the mean size) in ωB97M-V, 1.68 (2.7%) in ωB97M(2) and 0.32 (2.1%) in CCSD(T) (on the 1 that gave a value). No scored case had Rh or Ir.", "enthalpy_at_25_°C_eV": {"CCSD(T)": -9.38, "ωB97M-V": -8.62, "ωB97M(2)": -8.46}}}, "doses": [{"dose": "IrF6", "sum": "IrF6(g) → Ir(s) + 6 F*", "steps": [{"step": "IrF6(g) → IrF6*", "rev-vdW-DF2": [-2.39, 0.0, 3.7, 3.6, 3.6], "r²SCAN+rVV10": [-2.87, 0.0, 3.7, 3.6, 3.6], "optB88-vdW": [-2.58, 0.0, 3.7, 3.6, 3.6], "RPBE": [-1.04, 0.0, 3.7, 3.6, 3.6]}, {"step": "IrF6* → IrF5* + F*", "rev-vdW-DF2": [-1.43, 0.07, 12.2, 12.3, 12.4], "r²SCAN+rVV10": [-1.65, 0.1, 11.9, 12.0, 12.2], "optB88-vdW": [-1.35, 0.07, 12.2, 12.3, 12.4], "RPBE": [-1.24, 0.04, 12.5, 12.5, 12.6], "bonds_at_the_saddle": "Ir–F 2.50 Å", "log10_prefactor": 12.9}, {"step": "IrF5* → IrF4* + F*", "rev-vdW-DF2": [-0.4, 0.45, 8.5, 9.3, 9.9], "r²SCAN+rVV10": [-0.47, 0.59, 7.0, 8.1, 8.9], "optB88-vdW": [-0.51, 0.36, 9.5, 10.1, 10.6], "RPBE": [-0.29, 0.39, 9.1, 9.8, 10.3], "bonds_at_the_saddle": "Ir–F 2.64 Å", "log10_prefactor": 13.3}, {"step": "IrF4* → IrF3* + F*", "rev-vdW-DF2": [-0.75, 0.26, 10.3, 10.8, 11.2], "r²SCAN+rVV10": [-0.73, 0.4, 8.9, 9.7, 10.2], "optB88-vdW": [-0.62, 0.35, 9.4, 10.1, 10.5], "RPBE": [-0.85, 0.17, 11.4, 11.7, 11.9], "bonds_at_the_saddle": "Ir–F 2.15 Å", "log10_prefactor": 13.1}, {"step": "IrF3* → IrF2* + F*", "note": "In DFT further bonds parted beyond its top.", "rev-vdW-DF2": [-0.53, 9.7, 10.4, 10.8], "r²SCAN+rVV10": [-0.45, 0.48, 8.6, 9.5, 10.1], "optB88-vdW": [-0.54, 9.7, 10.4, 10.9], "RPBE": [-0.62, 0.35, 10.0, 10.6, 11.0], "bonds_at_the_saddle": "Ir–F 2.45 Å", "log10_prefactor": 13.7}, {"step": "IrF2* → IrF* + F*", "rev-vdW-DF2": [-0.67, 0.12, 11.1, 11.3, 11.5], "r²SCAN+rVV10": [-0.83, 0.1, 11.4, 11.5, 11.7], "optB88-vdW": [-0.67, 0.12, 11.1, 11.3, 11.5], "RPBE": [-0.55, 0.15, 10.8, 11.1, 11.3], "bonds_at_the_saddle": "Ir–F 2.03 Å", "log10_prefactor": 12.4}, {"step": "IrF* → Ir* + F*", "rev-vdW-DF2": [1.03, 1.42, -2.4, 0.2, 2.1], "r²SCAN+rVV10": [0.99, 1.44, -2.6, 0.1, 2.0], "optB88-vdW": [0.97, 1.36, -1.8, 0.7, 2.5], "RPBE": [1.21, 1.56, -3.8, -1.0, 1.1], "bonds_at_the_saddle": "Ir–F 2.73 Å", "log10_prefactor": 12.7}, {"step": "Ir* → Ir(s)", "reaction_energy_eV": {"rev-vdW-DF2": -0.85, "r²SCAN+rVV10": -0.91, "optB88-vdW": -0.74, "RPBE": -0.7}}]}, {"dose": "N2H4", "sum": "3/2 N2H4(g) + 6 F* → 3/2 N2(g) + 6 HF(g)", "steps": [{"step": "N2H4(g) → N2H4*", "times": "3/2", "rev-vdW-DF2": [-1.96, 0.0, 5.2, 5.1, 5.1], "r²SCAN+rVV10": [-2.23, 0.0, 5.2, 5.1, 5.1], "optB88-vdW": [-1.9, 0.0, 5.2, 5.1, 5.1], "RPBE": [-1.03, 0.0, 5.2, 5.1, 5.1]}, {"step": "N2H4* + F* → NH2NH* + HF*", "times": "3/2", "rev-vdW-DF2": [0.08, 12.6, 12.9, 13.1], "r²SCAN+rVV10": [0.23, 0.44, 10.5, 11.2, 11.8], "optB88-vdW": [0.11, 0.25, 12.5, 12.9, 13.1], "RPBE": [-0.1, 0.0, 13.0, 13.1, 13.1], "bonds_at_the_saddle": "N–H 2.37 Å, H–F 0.95 Å", "log10_prefactor": 15.1}, {"step": "NH2NH* → NH2N* + H*", "times": "3/2", "rev-vdW-DF2": [-0.11, 1.11, 4.7, 6.4, 7.7], "r²SCAN+rVV10": [-0.12, 1.22, 3.5, 5.4, 6.8], "optB88-vdW": [-0.09, 1.14, 4.4, 6.2, 7.4], "RPBE": [-0.23, 0.99, 6.0, 7.5, 8.6], "bonds_at_the_saddle": "N–H 1.38 Å", "log10_prefactor": 16.2}, {"step": "NH2N* → NHN* + H*", "times": "3/2", "rev-vdW-DF2": [-0.63, 0.82, 5.5, 6.7, 7.5], "r²SCAN+rVV10": [-0.75, 0.87, 5.0, 6.3, 7.2], "optB88-vdW": [-0.57, 0.84, 5.3, 6.5, 7.4], "RPBE": [-0.4, 0.9, 4.7, 6.0, 7.0], "bonds_at_the_saddle": "N–H 1.43 Å", "log10_prefactor": 13.9}, {"step": "NHN* → N2* + H*", "times": "3/2", "rev-vdW-DF2": [-0.4, 0.96, 4.7, 6.2, 7.3], "r²SCAN+rVV10": [-0.46, 0.98, 4.5, 6.0, 7.2], "optB88-vdW": [-0.48, 0.99, 4.4, 6.0, 7.1], "RPBE": [-0.79, 0.98, 4.4, 6.0, 7.1], "bonds_at_the_saddle": "N–H 1.41 Å", "log10_prefactor": 14.7}, {"step": "N2* → N2(g)", "times": "3/2", "rev-vdW-DF2": [0.7, 0.7, 8.5, 9.6, 10.4], "r²SCAN+rVV10": [0.82, 0.82, 7.2, 8.5, 9.5], "optB88-vdW": [0.68, 0.68, 8.6, 9.7, 10.5], "RPBE": [0.28, 0.28, 12.9, 13.1, 13.1], "log10_prefactor": 15.7}, {"step": "F* + H* → HF*", "times": "9/2", "rev-vdW-DF2": [0.46, 0.9, 4.2, 5.8, 7.0], "r²SCAN+rVV10": [0.71, 1.11, 1.9, 3.9, 5.4], "optB88-vdW": [0.47, 0.92, 4.0, 5.6, 6.8], "RPBE": [0.15, 0.82, 5.1, 6.5, 7.6], "bonds_at_the_saddle": "F–H 1.29 Å", "log10_prefactor": 13.7}, {"step": "HF* → HF(g)", "times": "6", "rev-vdW-DF2": [0.18, 0.18, 11.1, 11.3, 11.4], "r²SCAN+rVV10": [0.25, 0.25, 10.4, 10.7, 10.9], "optB88-vdW": [0.2, 0.2, 10.9, 11.1, 11.3], "RPBE": [0.04, 0.04, 12.6, 12.5, 12.5], "log10_prefactor": 12.9}]}]}, "competing_reactions": {"fastest_steps_of_each_reactant_and_ligand": {"IrF6*": [{"step": "IrF6* → IrF5* + F*", "values": "as above"}, {"step": "IrF6* → IrF6(g)", "rev-vdW-DF2": [2.39, 2.39, -8.7, -4.4, -1.4], "r²SCAN+rVV10": [2.87, 2.87, -13.8, -8.6, -5.0], "optB88-vdW": [2.58, 2.58, -10.7, -6.1, -2.8], "RPBE": [1.04, 1.04, 5.7, 7.5, 8.7], "log10_prefactor": 16.6}], "N2H4*": [{"step": "N2H4* + F* → NH2NH* + HF*", "values": "as above"}, {"step": "N2H4* → 2 NH2*", "rev-vdW-DF2": [-2.11, 0.26, 11.2, 11.6, 11.8], "r²SCAN+rVV10": [-2.27, 0.35, 10.2, 10.8, 11.2], "optB88-vdW": [-2.13, 0.22, 11.6, 11.9, 12.2], "RPBE": [-2.05, 0.23, 11.5, 11.9, 12.1], "bonds_at_the_saddle": "N–N 1.86 Å", "log10_prefactor": 13.9}, {"step": "N2H4* → NH2NH* + H*", "rev-vdW-DF2": [0.66, 8.0, 8.9, 9.5], "r²SCAN+rVV10": [-0.48, 0.71, 7.4, 8.4, 9.2], "optB88-vdW": [-0.36, 0.69, 7.7, 8.7, 9.3], "RPBE": [-0.25, 0.7, 7.6, 8.6, 9.3], "bonds_at_the_saddle": "N–H 1.49 Å", "log10_prefactor": 14.7}, {"step": "N2H4* → N2H4(g)", "rev-vdW-DF2": [1.96, 1.96, -2.6, 0.9, 3.3], "r²SCAN+rVV10": [2.23, 2.23, -5.4, -1.4, 1.3], "optB88-vdW": [1.9, 1.9, -2.0, 1.4, 3.7], "RPBE": [1.03, 1.03, 7.3, 9.0, 10.2], "log10_prefactor": 18.1}]}, "the_precursor_alone": {"about": "One dose and purge of the precursor on the clean face at 400 °C, in rev-vdW-DF2's simulation.", "gases_given_off_less_taken_up_per_nm2": {"IrF4(g)": 8.5, "IrF6(g)": -7.2, "IrF5(g)": 0.0093}, "left_on_each_nm2": {"F*": 6.5, "IrF*": 2.6, "IrF2*": 0.22}, "one_of_its_routes": "IrF6(g) → IrF4(g) + 2 F*", "steps": [{"step": "IrF6(g) → IrF6*", "values": "as above"}, {"step": "IrF6* → IrF5* + F*", "values": "as above"}, {"step": "IrF5* → IrF4* + F*", "values": "as above"}, {"step": "IrF4* → IrF4(g)", "rev-vdW-DF2": [3.02, 3.02, -14.1, -8.7, -4.9], "r²SCAN+rVV10": [3.37, 3.37, -17.9, -11.8, -7.5], "optB88-vdW": [3.15, 3.15, -15.5, -9.8, -5.8], "RPBE": [1.59, 1.59, 1.0, 3.9, 5.8], "log10_prefactor": 17.9}]}, "by_thermodynamics": {"about": "Each reactant's most favourable overall reaction by itself or with the film, whatever its rate, among the calculated solids and this network's gases, by rev-vdW-DF2's free energy at 300 °C.", "IrF6": "none", "N2H4": {"reaction": "N2H4(g) → 2 H2(g) + N2(g)", "electronic energy, and free energy at 200, 300 and 400 °C with each gas at 1 bar, in eV": {"rev-vdW-DF2": [-0.21, -1.88, -2.13, -2.38], "r²SCAN+rVV10": [-0.06, -1.73, -1.98, -2.23], "optB88-vdW": [-0.34, -2.0, -2.25, -2.51], "RPBE": [-0.4, -2.07, -2.32, -2.57]}, "agreement": "The functionals agree on the sign at 300 °C, where they differ by up to 0.34 eV, or 16% of its mean size."}}, "decomposition_in_the_gas": {"method": "Single points in Gaussian bases in our DFT code, on PBE0-D3(BJ) structures, for the single steps that a search with the learned potential OrbMol-v2 found likeliest. Saddles have transition-state theory's rates, and bonds that break without one a ceiling, from rejoining at every collision. The rates are for 10 Pa of the vapour in 100 Pa of N2, and are forward ones alone, so less is lost where the products rejoin. Surfaces, chains and routes of several steps aren't counted, and can be far faster. Against 5 measured rates of silanes' and aluminium alkyls' eliminations at high pressure, the rates were off by a mean factor of 18.1 in ωB97M-V, 19.8 in PBE0-D3(BJ) and 86.0 in r²SCAN-D4. As free-energy barriers, in ωB97M-V, 8 differences between them of over 0.2 eV (0.68 on average) were 29% off, and 100% had the right sign. So ωB97M-V missed our pass mark (tenfold, with differences under 50% off and 85% right in sign). No transition metal's rate was checked, nor the slowing at low pressure. These rates aren't in the simulation.", "IrF6": {"fastest_at_400_°C": "IrF6 → IrF5 + F", "log10 of a ceiling on the calculated channels' forward rate per second at 200, 300 and 400 °C": {"ωB97M-V": [-12.5, -7.4, -4.0], "PBE0-D3(BJ)": [-14.9, -9.2, -5.4], "r²SCAN-D4": [-21.1, -14.2, -9.4], "ωB97M(2)": [-13.8, -8.3, -4.7], "CCSD(T)": [-13.4, -8.0, -4.5]}}, "N2H4": {"fastest_at_400_°C": "N2H4 → 2 NH2", "doubts": ["The total lacks N2H4 → NHNH + H2, which has no rate but may be faster."], "log10 of a ceiling on the calculated channels' forward rate per second at 200, 300 and 400 °C": {"ωB97M-V": [-16.7, -11.6, -8.0], "PBE0-D3(BJ)": [-16.1, -11.1, -7.6], "r²SCAN-D4": [-13.5, -9.0, -5.9], "ωB97M(2)": [-16.8, -11.7, -8.1], "CCSD(T)": [-15.6, -10.7, -7.3]}}}}, "simulated_growth": {"about": "Simulated every 25 °C. Growth is the metal's atoms a nm² in the last cycle, and counts from 0.15. It's unlimited, as in chemical vapour deposition, if it's over 30 or if a dose of the precursor by itself still deposits over a quarter as much after 200 to 1,900 s of it, on the shared steps, which lack any traps or routes that this cycle's add. That deposit may then still be changing, by tenfold or more. What one reactant deposits otherwise is named at about that share, and etching is a net loss of the metal. Such rates assume an endless supply of gas. Self-limited growth needn't be saturated, since the cycle may clear the residues that stop a reactant by itself. A window is where growth is self-limited, the metal's share of the deposit is within 9 at.% of the film's, the precursor doesn't go on depositing with its residues, and no foreign solid is named. One is named only if it's favoured at the end of every dose (in unlimited growth, of the precursor's), among the elements and the incomplete set of compounds, nearly all binary, that were calculated. The face also has to hold over one atom a nm² of each of its foreign elements, even if only in whole ligands, so a solid may be favoured within a window too. Of several, the one that gains most for each of its atoms is named, though another may be more stable. All four functionals put every checked deposition from a halide, a carbonyl or RuO4 too far uphill, by about half of its enthalpy's mean size, so a lack of growth, or etching, may be false even where they agree.", "doubt": "IrF4 leaves as fast as its vapour pressure in the model allows at 50 °C in r²SCAN+rVV10; 50 °C in optB88-vdW. That rate is an upper bound, and the pressure can be several powers of ten off, so any etching, onset or end of growth there is unsure. Whether the film grows up to 400 °C in rev-vdW-DF2 is reversed if a metal atom can join or leave the film with one halogen, as at a kink.", "rev-vdW-DF2": {"outcomes": {"50 to 325 °C": "no growth of Ir", "350 to 650 °C": "etching"}, "°C": [100, 150, 200, 250, 300, 350, 400], "Ir in a cycle": [0, 0, 0, 0, 0, -0.53, -1.2], "Ir from the precursor alone": [0, 0, 0, 0, 0, -2.0, -3.8], "at_325_°C_where_the_cycles_give_no_growth": {"left_on_each_nm2": {}}}, "r²SCAN+rVV10": {"outcomes": {"50 to 400 °C": "no growth of Ir", "425 to 650 °C": "etching"}, "°C": [100, 150, 200, 250, 300, 350, 400], "Ir in a cycle": [0, 0, 0, 0, 0, 0, -0.032], "Ir from the precursor alone": [0, 0, 0, 0, 0, 0, 0], "at_400_°C_where_the_cycles_give_no_growth": {"left_on_each_nm2": {}}}, "optB88-vdW": {"outcomes": {"50 to 325 °C": "no growth of Ir", "350 to 650 °C": "etching"}, "°C": [100, 150, 200, 250, 300, 350, 400], "Ir in a cycle": [0, 0, 0, 0, -0.046, -1.3, -2.6], "Ir from the precursor alone": [0, 0, 0, 0, 0, -4.0, -5.4], "at_325_°C_where_the_cycles_give_no_growth": {"left_on_each_nm2": {}}}, "RPBE": {"outcomes": {"50 to 125 °C": "no growth of Ir", "150 to 650 °C": "etching"}, "°C": [100, 150, 200, 250, 300, 350, 400], "Ir in a cycle": [0, -2.6, -12, -22, -12, -10, -11], "Ir from the precursor alone": [0, -2.6, -12, -21, -12, -11, -12], "at_125_°C_where_the_cycles_give_no_growth": {"left_on_each_nm2": {}}}, "rev-vdW-DF2, if every adsorbate crowds every other": {"50 to 325 °C": "no growth of Ir", "350 to 650 °C": "etching"}, "rev-vdW-DF2, if a metal atom can join or leave the film with one halogen, as at a kink": {"50 to 125 °C": "self-limited growth", "150 to 650 °C": "etching"}}, "one_simulated_cycle": {"about": "Cycle 3 of rev-vdW-DF2's simulation at 400 °C, on each nm². Only the largest amounts are given.", "doses": [{"dose": "IrF6", "gases_given_off_less_taken_up": {"IrF4(g)": 8.5, "IrF6(g)": -7.2, "IrF5(g)": 0.0093}, "left_after_its_purge": {"F*": 6.5, "IrF*": 2.6, "IrF2*": 0.22}}, {"dose": "N2H4", "gases_given_off_less_taken_up": {"H2(g)": 20000000, "N2H4(g)": -18000000, "N2(g)": 13000000, "NH3(g)": 10000000, "HF(g)": 9.6}, "left_after_its_purge": {}}]}, "simulated_window_up_to_400_°C": {"rev-vdW-DF2": "none", "r²SCAN+rVV10": "none", "optB88-vdW": "none", "RPBE": "none", "agreement": "No functional has one.", "rev-vdW-DF2, if every adsorbate crowds every other": "none", "rev-vdW-DF2, if the steps whose tops weren't found have no barrier": "none", "rev-vdW-DF2, if a metal atom can join or leave the film with one halogen, as at a kink": "50 to 125 °C"}}